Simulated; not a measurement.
{"formula": "SrLaCuTe2S", "space_group": "Cmcm", "property": "effective masses", "method": {"name": "r²SCAN+rVV10 without spin–orbit coupling or phonons, as the bare bands' conductivity masses, averaged over each edge's carriers at 300 K", "program": "The DFT code and BoltzTraP2 26.3.1", "known_error": "In our tests against HSE06 with spin–orbit coupling, r²SCAN's mean masses were 8% off for the electrons of 12 semiconductors and 13% off for the holes of nine, which were mostly too light."}, "notes": ["A carrier's mass is the harmonic mean over directions.", "The distance to the next band is the least at one k-point, among the states within 0.1 eV of the edge.", "Spin–orbit coupling on its heavy atoms can change the masses markedly.", "Coordinates of k are in the reciprocal axes of the conventional cell.", "The remaining notes are on the crystal's structure and ground state.", "r²SCAN+rVV10 puts Cu's and Ag's filled d levels too high, so such a compound's gap is typically 0.6 to 1.1 eV too narrow, and can close.", "With spin–orbit coupling a gap in r²SCAN+rVV10 is usually too narrow, so it needn't be nearer the real one than the gap without."], "structure": {"cell": {"a": 4.302, "b": 14.271, "c": 10.925}, "sites": [["Sr", "4c", 0, 0.2812, 0.25], ["La", "4a", 0, 0, 0], ["Cu", "4c", 0, 0.5253, 0.25], ["Te", "8f", 0, 0.3481, 0.5747], ["S", "4c", 0, 0.9353, 0.25]], "relaxed_in": "r²SCAN+rVV10", "starting_structure": "a calculated one from the Open Quantum Materials Database"}, "values": {"electron_mass_mₑ": 0.56, "electron_masses_by_direction_mₑ": {"along a": 0.36, "along b": 0.7, "along c": 0.89}, "electron_density_of_states_mass_mₑ": 0.6, "effective_density_of_conduction_states_at_300_K_per_cm3": 1.2e+19, "conduction_bottom_at": "zone-boundary point k = (0, 1, 0)", "distance_to_the_next_conduction_band_eV": 0.45, "hole_mass_mₑ": 0.87, "hole_masses_by_direction_mₑ": {"along a": 0.52, "along b": 0.86, "along c": 2.8}, "hole_density_of_states_mass_mₑ": 1.5, "effective_density_of_valence_states_at_300_K_per_cm3": 4.4e+19, "valence_top_at": "Γ", "distance_to_the_next_valence_band_eV": 0.0}, "ground_state": {"method": "r²SCAN+rVV10", "program": "dft", "energy_above_hull_meV_per_atom": 84, "magnetic_order": "none"}, "run_times": {"this_property": ["r²SCAN+rVV10 single point with band energies, 6 runs (12 atoms, 48 k-points): from 9 s (bands at 42 k-points) to 29 s (bands at 320 k-points) on 16 vCPUs (AMD EPYC), summing to 1.7 min.", "BoltzTraP2, band interpolation and Boltzmann transport (12 atoms, 6 bands, 674 irreducible k-points): 16 s on 4 vCPUs (AMD EPYC).", "Together these used 28 vCPU-minutes."]}}